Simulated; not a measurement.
{"formula": "LaAl(PO4)2", "space_group": "P-3", "property": "band gap", "method": {"name": "HSE06, without phonons or spin–orbit coupling, but for the values that name the coupling", "program": "dft"}, "notes": ["HSE06's band edges were sought on its k-mesh, at points where the ground state's bands lie at or near their edges, and where its own levels pointed to a narrower gap. So a place that symmetry doesn't fix is usually taken from those bands, and is only rough.", "Coordinates of k are in the reciprocal axes of the conventional cell."], "structure": {"cell": {"a": 4.871, "c": 6.766}, "sites": [["La", "1a", 0, 0, 0], ["Al", "1b", 0, 0, 0.5], ["P", "2d", "1/3", "2/3", 0.2596], ["O", "2d", "1/3", "2/3", 0.0325], ["O", "6g", 0.0856, 0.3329, 0.3266]], "relaxed_in": "r²SCAN", "starting_structure": "a calculated one from the Alexandria database"}, "values": {"band_gap_eV": 7.43, "gap_type": "indirect", "valence_top_at": "A", "conduction_bottom_at": "near k = (0, 0.33, 0.33)", "least_direct_gap_eV": 7.46, "least_direct_gap_at": "A", "band_gap_with_spin_orbit_eV": 7.36}, "ground_state": {"method": "r²SCAN", "program": "dft", "energy_above_hull_meV_per_atom": 24, "band_gap_eV": 4.99, "magnetic_order": "none"}, "notes_on_the_results": {"notes": ["The gap with spin–orbit coupling is HSE06's, less the 0.07 eV that the coupling takes from the gap in r²SCAN on this structure."], "on_the_method": {"known_error": "In our tests on 19 crystals other than halides to which it gave over 6 eV, HSE06 missed the measured gap, mostly an edge of absorption, by 0.65 eV on average, and was usually too narrow."}}, "run_times": {"this_property": ["HSE06 single point with band energies (12 atoms, 36 k-points, bands at 5 k-points): 13 s on 16 vCPUs (AMD EPYC).", "r²SCAN+SOC single point with band energies (12 atoms, 81 k-points, with a search for the band edges over many further k-points): 7 s on 16 vCPUs (AMD EPYC).", "Together these used 5.3 vCPU-minutes.", "Of these, the runs added for a study of the band edges with spin–orbit coupling (methods run: r²SCAN+SOC) used 1.9 vCPU-minutes.", "A calculation may also rest on runs that weren't added for it."]}}